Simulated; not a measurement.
{"formula": "NiSn(SO4)2", "space_group": "C2/m", "property": "phonon spectrum", "method": {"name": "harmonic phonons by finite displacements in r²SCAN+U", "program": "Our DFT code for the forces and phonopy 4.13 for the interpolation, with our own scripts for the force constants and sums", "known_error": "In our tests of r²SCAN, 11 of 136 crystals with a measured structure had an imaginary mode, and in 7 crystals whose lowest mode was at 20i to 73i cm⁻¹, VASP's lay within 9 cm⁻¹ of it."}, "notes": ["The force constants are from frozen waves at 8 distinct wavevectors, on a superlattice that is at least 9 Å across.", "Its magnetic state has less symmetry than its space group, as has any distortion that comes with it, which can split modes, and where it makes two kinds of one named point, the softer is listed.", "The LO–TO splitting is from Born charges and ε∞ found by perturbation theory in our DFT code with PBEsol+U, on the crystal as relaxed in PBEsol+U, with a U of 6.2 eV on Ni, so the longitudinal modes and the highest frequency are less sure than the rest.", "The optical frequencies at Γ are without the shift of the longitudinal modes.", "The zone's boundary is listed only where a wave doubles the cell.", "The dispersion's lines are in the reciprocal axes of the conventional cell, and run from Γ up to the wave that doubles the primitive cell. A point with * is interpolated, which is least sure for the lowest branches, and can make a real mode imaginary. At ζ = 0 the longitudinal modes have their shift for that direction. On a superlattice under 10 Å across, a low mode with * can be off by half or more, as one was in our test of HfVGe. The moments make some equivalent directions unlike. Each line is only one of those, and its indices don't say which.", "A negative frequency is an imaginary one.", "Wavevectors q are in the reciprocal axes of the conventional cell.", "The values leave out spin–orbit coupling.", "The remaining notes are on the crystal's structure and ground state.", "In our tests on oxides of divalent Mn or Ni, the gap in r²SCAN with a U was mostly too narrow, by up to 1.8 eV.", "r²SCAN+U can choose the wrong magnetic order, or give one to a crystal that really has none."], "caution": "Some of these results are doubtful; see the notes after them.", "structure": {"cell": {"a": 8.059, "b": 5.218, "c": 7.318, "beta": 93.63}, "sites": [["Ni", "2a", 0, 0, 0], ["Sn", "2c", 0, 0, 0.5], ["S", "4i", 0.3684, 0, 0.2169], ["O", "4i", 0.246, 0, 0.0626], ["O", "4i", 0.2982, 0, 0.3986], ["O", "8j", 0.0235, 0.2671, 0.7923]], "relaxed_in": "r²SCAN+U (U = 2.4 eV on Ni)", "starting_structure": "a calculated one from the Alexandria database"}, "values": {"has_imaginary_modes": true, "most_imaginary_frequency_cm-1": -73, "most_imaginary_at": "q = (1/2, 1/2, 0)", "highest_frequency_cm-1": 1267, "optical_frequencies_at_gamma_cm-1": [20, 21, 97, 103, 113, 135, 144, 160, 167, 174, 230, 238, 239, 298, 313, 430, 432, 460, 479, 579, 585, 585, 585, 648, 665, 978, 988, 1001, 1005, 1043, 1083, 1191, 1246], "highest_longitudinal_frequency_at_gamma_cm-1": 1267, "frequencies_at_zone_boundary_cm-1": {"q = (1/2, 1/2, 0)": [-73, 38, 46, 75, 110, 114, 117, 117, 165, 167, 193, 196, 207, 217, 232, 252, 258, 300, 421, 428, 468, 499, 577, 585, 592, 594, 648, 658, 976, 978, 1016, 1057, 1057, 1125, 1205, 1239], "q = (1/2, 1/2, 1/2)": [-59, 50, 63, 73, 108, 110, 111, 142, 145, 177, 177, 185, 215, 219, 233, 240, 256, 310, 421, 430, 472, 493, 576, 586, 588, 596, 646, 661, 975, 978, 1038, 1046, 1063, 1101, 1207, 1236], "q = (1, 0, 0)": [-42, 21, 42, 90, 98, 120, 131, 132, 138, 153, 181, 183, 203, 218, 230, 244, 249, 293, 429, 435, 464, 479, 580, 584, 588, 591, 659, 663, 986, 988, 1009, 1013, 1071, 1098, 1229, 1243], "q = (1, 0, 1/2)": [-36, -27, 80, 94, 98, 103, 124, 132, 148, 157, 174, 183, 183, 223, 235, 236, 255, 303, 416, 448, 452, 494, 578, 583, 589, 592, 650, 670, 984, 989, 1000, 1022, 1079, 1089, 1227, 1236], "q = (0, 0, 1/2)": [-36, 30, 52, 69, 70, 102, 105, 108, 117, 144, 181, 182, 195, 220, 239, 255, 280, 347, 424, 440, 464, 478, 582, 584, 584, 585, 661, 675, 983, 984, 993, 1013, 1065, 1082, 1242, 1254]}, "dispersion_cm-1": {"(ζ, 0, 0)": {"ζ = 0": [0, 0, 0, 21, 82, 97, 103, 115, 135, 160, 162, 167, 174, 230, 238, 252, 298, 327, 432, 440, 460, 479, 584, 585, 585, 585, 650, 665, 984, 988, 1001, 1005, 1083, 1094, 1237, 1246], "ζ = 1/2*": [-27, -19, 42, 45, 90, 96, 106, 120, 134, 166, 174, 181, 185, 216, 246, 248, 270, 311, 430, 441, 462, 480, 574, 582, 590, 595, 649, 669, 985, 988, 1004, 1010, 1078, 1101, 1225, 1249], "ζ = 1": [-42, 21, 42, 90, 98, 120, 131, 132, 138, 153, 181, 183, 203, 218, 230, 244, 249, 293, 429, 435, 464, 479, 580, 584, 588, 591, 659, 663, 986, 988, 1009, 1013, 1071, 1098, 1229, 1243]}, "(0, ζ, 0)": {"ζ = 0": [0, 0, 0, 20, 61, 103, 105, 113, 135, 144, 160, 167, 190, 238, 239, 286, 298, 313, 430, 432, 463, 479, 579, 585, 585, 594, 648, 665, 978, 988, 1005, 1043, 1083, 1143, 1191, 1246], "ζ = 1/2*": [-62, 24, 56, 76, 93, 118, 133, 139, 156, 162, 175, 198, 202, 220, 237, 253, 257, 300, 424, 428, 467, 499, 574, 580, 593, 598, 651, 654, 976, 977, 1017, 1058, 1068, 1124, 1207, 1231], "ζ = 7/12*": [-66, 8, 48, 79, 92, 114, 141, 148, 160, 163, 178, 193, 198, 220, 240, 250, 256, 297, 423, 427, 466, 499, 577, 578, 592, 600, 652, 655, 976, 979, 1017, 1062, 1063, 1114, 1212, 1231], "ζ = 1": [-42, 21, 42, 90, 98, 120, 131, 132, 138, 153, 181, 183, 203, 218, 230, 244, 249, 293, 429, 435, 464, 479, 580, 584, 588, 591, 659, 663, 986, 988, 1009, 1013, 1071, 1098, 1229, 1243]}, "(0, 0, ζ)": {"ζ = 0": [0, 0, 0, 21, 37, 97, 103, 135, 143, 160, 167, 174, 185, 230, 238, 253, 298, 338, 432, 432, 460, 479, 580, 585, 585, 585, 665, 668, 978, 988, 1001, 1005, 1063, 1083, 1246, 1247], "ζ = 1/4*": [-19, 24, 41, 44, 59, 83, 107, 122, 135, 156, 169, 183, 186, 229, 236, 254, 289, 343, 426, 438, 462, 478, 581, 585, 585, 585, 662, 672, 980, 987, 996, 1010, 1064, 1083, 1243, 1251], "ζ = 1/2": [-36, 30, 52, 69, 70, 102, 105, 108, 117, 144, 181, 182, 195, 220, 239, 255, 280, 347, 424, 440, 464, 478, 582, 584, 584, 585, 661, 675, 983, 984, 993, 1013, 1065, 1082, 1242, 1254]}}, "density_of_states": {"bin_width_cm-1": 100, "percent_of_modes": [11, 21, 13, 2, 11, 11, 6, 0, 0, 6, 9, 2, 5], "percent_imaginary": 2.7}, "mean_frequency_cm-1": null, "zero_point_energy_meV_per_atom": null, "vibrational_entropy_J_per_K_mol_atoms": null, "isochoric_heat_capacity_J_per_K_mol_atoms": null}, "ground_state": {"method": "r²SCAN+U", "program": "our DFT code", "energy_above_hull_meV_per_atom": 47, "magnetic_order": "antiferromagnetic"}, "notes_on_the_results": {"notes": ["There are imaginary modes at 7 of the 8 wavevectors that were calculated. The lowest calculated mode is 73i cm⁻¹ at q = (1/2, 1/2, 0). It has 68% of its kinetic energy on Sn and 28% on O. Sn moves furthest. So the crystal would distort at 0 K, unless zero-point motion prevents it. Heat can make such a structure stable, which harmonic phonons can't show.", "The sums over the modes don't count as values, since they need every mode to be real. With every imaginary mode, which is 2.7% of all, taken as a real one of the same size, the sums over the zone give a mean frequency of 470 cm⁻¹, a zero-point energy of 87.4 meV per atom, and at 298 K an entropy of 20.9 and a heat capacity of 16.6 J/(K·mol of atoms). The lowest gap in the spectrum runs from 347 to 416 cm⁻¹.", "The forces are those of its calculated antiferromagnetic order at 0 K."]}, "run_times": {"this_property": ["Our DFT code, r²SCAN+U single point, 178 runs (spin-polarised): from 10 s (24 atoms, 48 k-points) to 36 s (48 atoms, 24 k-points) on 16 vCPUs, summing to 68 min.", "Our DFT code, PBEsol+U single point (24 atoms, 32 k-points, spin-polarised): 21 s on 4 vCPUs (AMD EPYC).", "Our DFT code, PBEsol+U relaxation, 2 runs (24 atoms, spin-polarised): 15 s (32 k-points, 7 steps) and 27 s (140 k-points, 2 steps) on 16 vCPUs (AMD EPYC).", "Our DFT code, PBEsol+U single point with band energies, 3 runs (24 atoms, 140 k-points, spin-polarised): from 19 s (bands at 15 k-points) to 36 s (bands at 135 k-points) on 16 vCPUs (AMD EPYC), summing to 89 s.", "Our DFT code, PBEsol+U DFPT permittivity and Born charges with their ground state (24 atoms, 32 k-points, further k-points of its own for the field's response, spin-polarised): 38 s on 16 vCPUs (AMD EPYC).", "phonopy, phonon spectrum and thermal properties from given force constants (12 atoms): 6 s on 4 vCPUs (AMD EPYC).", "phonopy, phonon density of states from given force constants (12 atoms): 3 s on 4 vCPUs (AMD EPYC).", "phonopy, phonon dispersion from given force constants (12 atoms): 2 s on 4 vCPUs (AMD EPYC).", "Together these used 19 vCPU-hours."]}}